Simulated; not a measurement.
{"formula": "CaGa2O4", "space_group": "Ama2", "property": "Raman spectrum", "method": {"name": "harmonic modes at Γ, from force constants, Born charges and Raman tensors by perturbation theory in r²SCAN, with Placzek's formula for a powder's areas at 532 nm and 300 K, off resonance", "program": "The DFT code, with our own scripts for the modes, their symmetries and their areas", "known_error": "In our tests on 40 insulators, half of 110 measured Raman lines were met within 1.4%, and nine in ten within 7%; none of those crystals had an imaginary mode at Γ."}, "notes": ["Strongest means of largest area. Widths aren't calculated, and a narrow line may stand taller.", "A mode whose frequency is imaginary or zero has no Raman strength.", "Only a few kinds of bond are examined in naming a mode's motion, so it may also stretch others.", "Polar modes are given at their transverse frequencies, with only the Raman area that is scattered within about 15 cm⁻¹ of those. Their longitudinal and oblique waves scatter at other frequencies, and are left out of the lines, the total and the shares.", "A negative frequency is an imaginary one.", "Stability away from Γ wasn't calculated.", "The remaining notes are on the crystal's structure and ground state.", "The gap in r²SCAN is typically 20 to 30% too narrow, by our tests."], "caution": "Some of these results are doubtful; see the notes after them.", "structure": {"cell": {"a": 8.401, "b": 8.631, "c": 5.279}, "sites": [["Ca", "4b", 0.25, 0.0184, 0], ["Ga", "8c", 0.0525, 0.1807, 0.4501], ["O", "4a", 0, 0, 0.2836], ["O", "4b", 0.25, 0.2362, 0.323], ["O", "8c", 0.0662, 0.1675, 0.7941]], "relaxed_in": "r²SCAN", "starting_structure": "a calculated one from the Open Quantum Materials Database"}, "values": {"lines_allowed_by_symmetry": 39, "strongest_line_cm-1": null, "strongest_line_percent_of_area": null, "strongest_line_efficiency_1e-9_per_cm_per_sr": null, "total_efficiency_1e-9_per_cm_per_sr": null, "lines": [{"frequency_cm-1": -52, "symmetry": "B1", "area_percent_of_strongest": null, "kinetic_energy_and_motion": "O 63%, Ga 31%"}, {"frequency_cm-1": 39, "symmetry": "B2", "area_percent_of_strongest": null, "kinetic_energy_and_motion": "O 91%"}, {"frequency_cm-1": 107, "symmetry": "A2", "area_percent_of_strongest": null, "kinetic_energy_and_motion": "Ga 75%, O 25%"}, {"frequency_cm-1": 136, "symmetry": "B2", "area_percent_of_strongest": null, "kinetic_energy_and_motion": "Ca 62%, Ga 21%, O 17%"}, {"frequency_cm-1": 142, "symmetry": "A2", "area_percent_of_strongest": null, "kinetic_energy_and_motion": "Ga 64%, O 19%, Ca 17%"}, {"frequency_cm-1": 150, "symmetry": "A1", "area_percent_of_strongest": null, "kinetic_energy_and_motion": "Ca 86%"}, {"frequency_cm-1": 171, "symmetry": "B1", "area_percent_of_strongest": null, "kinetic_energy_and_motion": "Ca 61%, O 31%"}, {"frequency_cm-1": 180, "symmetry": "B2", "area_percent_of_strongest": null, "kinetic_energy_and_motion": "Ca 38%, Ga 34%, O 28%"}, {"frequency_cm-1": 189, "symmetry": "A1", "area_percent_of_strongest": null, "kinetic_energy_and_motion": "O 55%, Ga 40%"}, {"frequency_cm-1": 192, "symmetry": "A2", "area_percent_of_strongest": null, "kinetic_energy_and_motion": "O 45%, Ca 28%, Ga 27%"}, {"frequency_cm-1": 196, "symmetry": "B2", "area_percent_of_strongest": null, "kinetic_energy_and_motion": "Ca 53%, O 28%, Ga 19%"}, {"frequency_cm-1": 199, "symmetry": "B1", "area_percent_of_strongest": null, "kinetic_energy_and_motion": "Ga 58%, O 34%"}, {"frequency_cm-1": 199, "symmetry": "A1", "area_percent_of_strongest": null, "kinetic_energy_and_motion": "Ca 61%, Ga 29%"}, {"frequency_cm-1": 234, "symmetry": "A1", "area_percent_of_strongest": null, "kinetic_energy_and_motion": "O 43%, Ga 41%, Ca 17%"}, {"frequency_cm-1": 245, "symmetry": "A2", "area_percent_of_strongest": null, "kinetic_energy_and_motion": "Ga 76%, O 24%"}, {"frequency_cm-1": 265, "symmetry": "B1", "area_percent_of_strongest": null, "kinetic_energy_and_motion": "O 66%, Ga 32%"}, {"frequency_cm-1": 275, "symmetry": "A2", "area_percent_of_strongest": null, "kinetic_energy_and_motion": "Ca 53%, O 42%"}, {"frequency_cm-1": 280, "symmetry": "A1", "area_percent_of_strongest": null, "kinetic_energy_and_motion": "O 63%, Ga 35%"}, {"frequency_cm-1": 283, "symmetry": "B2", "area_percent_of_strongest": null, "kinetic_energy_and_motion": "Ga 58%, Ca 22%, O 20%"}, {"frequency_cm-1": 288, "symmetry": "A1", "area_percent_of_strongest": null, "kinetic_energy_and_motion": "O 60%, Ga 28%"}, {"frequency_cm-1": 290, "symmetry": "B1", "area_percent_of_strongest": null, "kinetic_energy_and_motion": "Ga 76%, O 18%"}, {"frequency_cm-1": 294, "symmetry": "B2", "area_percent_of_strongest": null, "kinetic_energy_and_motion": "O 66%, Ga 30%"}, {"frequency_cm-1": 340, "symmetry": "B2", "area_percent_of_strongest": null, "kinetic_energy_and_motion": "O 89%"}, {"frequency_cm-1": 438, "symmetry": "A1", "area_percent_of_strongest": null, "kinetic_energy_and_motion": "O 77%, Ga 23%"}, {"frequency_cm-1": 459, "symmetry": "B2", "area_percent_of_strongest": null, "kinetic_energy_and_motion": "O 65%, Ga 35%; stretches Ga–O"}, {"frequency_cm-1": 460, "symmetry": "A2", "area_percent_of_strongest": null, "kinetic_energy_and_motion": "O 79%, Ga 21%; stretches Ga–O"}, {"frequency_cm-1": 466, "symmetry": "A1", "area_percent_of_strongest": null, "kinetic_energy_and_motion": "O 75%, Ga 25%; stretches Ga–O"}, {"frequency_cm-1": 542, "symmetry": "A2", "area_percent_of_strongest": null, "kinetic_energy_and_motion": "O 89%; stretches Ga–O"}, {"frequency_cm-1": 557, "symmetry": "B1", "area_percent_of_strongest": null, "kinetic_energy_and_motion": "O 79%, Ga 20%; stretches Ga–O"}, {"frequency_cm-1": 574, "symmetry": "A1", "area_percent_of_strongest": null, "kinetic_energy_and_motion": "O 93%; stretches Ga–O"}, {"frequency_cm-1": 606, "symmetry": "B2", "area_percent_of_strongest": null, "kinetic_energy_and_motion": "O 82%, Ga 17%; stretches Ga–O"}, {"frequency_cm-1": 658, "symmetry": "B1", "area_percent_of_strongest": null, "kinetic_energy_and_motion": "O 93%; stretches Ga–O"}, {"frequency_cm-1": 666, "symmetry": "A2", "area_percent_of_strongest": null, "kinetic_energy_and_motion": "O 86%; stretches Ga–O"}, {"frequency_cm-1": 678, "symmetry": "A1", "area_percent_of_strongest": null, "kinetic_energy_and_motion": "O 88%; stretches Ga–O"}, {"frequency_cm-1": 679, "symmetry": "B2", "area_percent_of_strongest": null, "kinetic_energy_and_motion": "O 93%; stretches Ga–O"}, {"frequency_cm-1": 686, "symmetry": "B1", "area_percent_of_strongest": null, "kinetic_energy_and_motion": "O 90%; stretches Ga–O"}, {"frequency_cm-1": 742, "symmetry": "B2", "area_percent_of_strongest": null, "kinetic_energy_and_motion": "O 95%; stretches Ga–O"}, {"frequency_cm-1": 759, "symmetry": "B1", "area_percent_of_strongest": null, "kinetic_energy_and_motion": "O 98%; stretches Ga–O"}, {"frequency_cm-1": 772, "symmetry": "A2", "area_percent_of_strongest": null, "kinetic_energy_and_motion": "O 91%; stretches Ga–O"}], "optical_modes_by_where_symmetry_allows_them": {"Raman": "9A2", "Raman and infrared": "10A1 + 9B1 + 11B2"}, "mean_electronic_permittivity": 3.2}, "ground_state": {"method": "r²SCAN", "program": "dft", "energy_above_hull_meV_per_atom": 53, "magnetic_order": "none"}, "notes_on_the_results": {"notes": ["Its lines under 50 cm⁻¹ aren't counted among the strongest, in the shares or in the efficiencies. They lie close to the laser's own line, and their areas go nearly as the inverse square of an unsure frequency. As calculated, and in percent of the strongest line above 50 cm⁻¹, the area is 21 at 39 cm⁻¹.", "By the unsettled areas, the line of largest area above 50 cm⁻¹, at 438 cm⁻¹ and of symmetry A1, has an efficiency of 38.0 × 10⁻⁹ per cm and steradian, and 18% of the area of all the transverse lines above 50 cm⁻¹. Together, they have 206 × 10⁻⁹ per cm and steradian.", "The line at 574 cm⁻¹ is 87% as strong as the strongest, so a small error could make them change places.", "No strongest line or area counts as a value, since the structure is unstable as calculated.", "In the vibration at 438 cm⁻¹, with the largest move of an atom taken as 0.1 Å, the first-order changes of length include −0.01 to +0.06 Å for Ga–O (1.82 to 1.85 Å long, and changing most at 1.85) and −0.02 to −0.01 Å for Ca–O (2.28 to 2.61 Å long, and changing most at 2.61).", "For the three strongest lines above 50 cm⁻¹ by the unsettled areas, the sites with at least 15% of the kinetic energy are: O2 (73%) and Ga (23%) in the A1 line at 438 cm⁻¹; O3 (92%) in the A1 line at 574 cm⁻¹; Ca (86%) in the A1 line at 150 cm⁻¹. An element's sites are numbered in the structure's order.", "An imaginary frequency means that in r²SCAN the crystal would distort along that vibration. Moving the atoms along the vibration at 52i cm⁻¹ would lower the space group to Cc.", "The remaining notes are on the crystal's structure and ground state.", "The crystal lies 53 meV per atom above another structure of this formula, a measured one (COD 2002270) in space group Pna2_1."]}, "run_times": {"this_property": ["r²SCAN DFPT Γ-point phonons, permittivity and Born charges with their ground state (14 atoms, 48 k-points, further k-points of its own for the field's response): 37 s on 16 vCPUs (Intel Xeon).", "r²SCAN DFPT Raman tensors and χ⁽²⁾ with their ground state (14 atoms, 18 k-points, 75-point k-mesh for the density and further k-points of its own for the field's response): 51 s on 16 vCPUs (Intel Xeon).", "Together these used 23 vCPU-minutes."]}}